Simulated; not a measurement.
{"formula": "K2AuSbCl6", "space_group": "P1", "property": "electric field gradients and quadrupole couplings", "method": {"name": "r²SCAN+rVV10", "program": "dft", "known_error": "These runs use's own PAW data, which differ from the ground state's."}, "notes": ["The gradients are for atoms at rest. Vzz is the tensor's principal value of largest size. A coupling is the size of eQVzz/h, for the isotope's tabulated quadrupole moment Q (Stone, IAEA, INDC(NDS)-0833, 2021). A site's number counts its element's sites in the structure's order.", "Spin–orbit coupling is left out, which can move the gradients at and beside Au and Sb. In our tests it moved some heavy elements' by next to nothing, and Bi's in Bi₂Se₃ by over half.", "The remaining notes are on the crystal's structure and ground state.", "In our tests on compounds of Rh, Ir, Pd, Pt or Au with oxygen or a halogen, the gap in r²SCAN+rVV10 was typically 30 to 50% narrower than HSE06's, which may itself be too wide.", "With spin–orbit coupling a gap in r²SCAN+rVV10 is usually too narrow, so it needn't be nearer the real one than the gap without."], "caution": "Some of these results are doubtful; see the notes after them.", "values": {"sites": {"K1": {"Vzz_1e21_V_per_m2": 1.09, "asymmetry": 0.3, "isotope": "39K", "quadrupole_coupling_size_MHz": 1.59, "highest_NQR_line_MHz": 0.806}, "K2": {"Vzz_1e21_V_per_m2": 1.14, "asymmetry": 0.75, "isotope": "39K", "quadrupole_coupling_size_MHz": 1.66, "highest_NQR_line_MHz": 0.906}, "Au": {"Vzz_1e21_V_per_m2": -37.3, "asymmetry": 0.21, "Vzz_axis": "towards a neighbouring Cl", "isotope": "197Au", "quadrupole_coupling_size_MHz": 493, "highest_NQR_line_MHz": 248}, "Sb": {"Vzz_1e21_V_per_m2": 4.84, "asymmetry": 0.89, "isotope": "121Sb", "quadrupole_coupling_size_MHz": 63.5, "highest_NQR_line_MHz": 17.1}, "Cl1": {"Vzz_1e21_V_per_m2": 10.3, "asymmetry": 0.01, "isotope": "35Cl", "quadrupole_coupling_size_MHz": 20.4, "highest_NQR_line_MHz": 10.2}, "Cl2": {"Vzz_1e21_V_per_m2": 10.1, "asymmetry": 0.2, "isotope": "35Cl", "quadrupole_coupling_size_MHz": 19.9, "highest_NQR_line_MHz": 10.0}, "Cl3": {"Vzz_1e21_V_per_m2": 15.1, "asymmetry": 0.05, "isotope": "35Cl", "quadrupole_coupling_size_MHz": 29.8, "highest_NQR_line_MHz": 14.9}, "Cl4": {"Vzz_1e21_V_per_m2": 15.5, "asymmetry": 0.24, "isotope": "35Cl", "quadrupole_coupling_size_MHz": 30.6, "highest_NQR_line_MHz": 15.4}, "Cl5": {"Vzz_1e21_V_per_m2": 15.4, "asymmetry": 0.12, "isotope": "35Cl", "quadrupole_coupling_size_MHz": 30.4, "highest_NQR_line_MHz": 15.2}, "Cl6": {"Vzz_1e21_V_per_m2": 17.1, "asymmetry": 0.23, "isotope": "35Cl", "quadrupole_coupling_size_MHz": 33.7, "highest_NQR_line_MHz": 17.0}}}, "structure": {"cell": {"a": 7.587, "b": 7.429, "c": 7.281, "alpha": 60.48, "beta": 89.85, "gamma": 61.12}, "sites": [["K", "1a", 0, 0, 0], ["K", "1a", 0.4462, 0.0528, 0.4204], ["Au", "1a", 0.2268, 0.6096, 0.8105], ["Sb", "1a", 0.6787, 0.6014, 0.1246], ["Cl", "1a", 0.0084, 0.1373, 0.3402], ["Cl", "1a", 0.3638, 0.0719, 0.8798], ["Cl", "1a", 0.452, 0.5031, 0.35], ["Cl", "1a", 0.5668, 0.4912, 0.8167], ["Cl", "1a", 0.8366, 0.671, 0.3609], ["Cl", "1a", 0.8801, 0.7702, 0.7963]], "relaxed_in": "r²SCAN+rVV10", "starting_structure": "a calculated one from the Alexandria database"}, "ground_state": {"method": "r²SCAN+rVV10", "program": "dft", "energy_above_hull_meV_per_atom": 76, "magnetic_order": "none"}, "notes_on_the_results": {"notes": ["By Löwdin's projections in the DFT code, Au's d orbitals hold 9.71 electrons, and dxy + dx²−y² − (dxz + dyz)/2 − dz² is +0.26, with z along the axis of Vzz. These counts move charge from anions to cations, so they compare only between sites with like neighbours, and to about 0.03 electron. A positive imbalance makes Vzz more positive, but uneven p orbitals, which aren't counted, often outweigh it.", "The gradient at Au is less sure than the known error says. Those of linear gold(I) were 11 to 38% too small, and those of square-planar gold(III) up to 1.9 mm/s off, most of all where the measured one is near zero.", "Where the asymmetry is near 1, Vzz's sign and axis say little.", "The remaining notes are on the crystal's structure and ground state.", "The crystal's relaxation moved far from the starting structure."]}, "run_times": {"this_property": ["r²SCAN+rVV10 single point with electric field gradients (10 atoms, 5×5×5 k-mesh): 43 s on 4 vCPUs (Intel Xeon).", "r²SCAN+rVV10 single point (10 atoms, 5×5×5 k-mesh): 19 s on 16 vCPUs (Intel Xeon).", "Together these used 7.9 vCPU-minutes."]}}